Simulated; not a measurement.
{"formula": "GeTe", "space_group": "R3m", "property": "a calculation that gave no result", "of": {"calculation": "the study of a defect in HSE06", "settings": {"put": "Er", "on": "Ge", "light": true}}, "method": {"name": "the study of a defect in HSE06, for the crystal as relaxed in r²SCAN+rVV10", "program": "VASP 6.6.1"}, "notes": ["The remaining notes are on the crystal's structure and ground state.", "A real form can lie above another if it is made at high pressure or temperature. DFT can also misrank two forms, as r²SCAN puts rutile above anatase, and hcp Co above bcc.", "Without spin–orbit coupling, a narrow gap in r²SCAN+rVV10 of a compound of Sb, Te, Hg or Tl can be too wide as well as too narrow."], "caution": "The crystal's structure or ground state is in some doubt; see the notes after the results.", "structure": {"cell": {"a": 4.172, "c": 10.81}, "sites": [["Ge", "3a", 0, 0, 0], ["Te", "3a", 0, 0, 0.4677]], "relaxed_in": "r²SCAN+rVV10", "starting_structure": "a calculated one from the Materials Project"}, "ground_state": {"method": "r²SCAN+rVV10", "program": "our DFT code", "energy_above_hull_meV_per_atom": 24, "magnetic_order": "none"}, "notes_on_the_results": {"notes": ["Not enough of the hybrid's runs finished soundly to give an energy.", "The remaining notes are on the crystal's structure and ground state.", "The crystal lies 24 meV per atom above another structure of this formula, one from Alexandria in space group R-3m, whose strongest bonds, judged by their lengths, form layers."]}, "run_times": {"this_calculation": ["Our DFT code, r²SCAN single point, 2 runs (2 atoms): 4 s (9×9×9 k-mesh) and 7 s (196 k-points) on 4 vCPUs (Intel Xeon).", "Our DFT code, r²SCAN single point with band energies, 4 runs (2 atoms): from 4 s (432 k-points, bands at 45 k-points) to 12 s (432 k-points, bands at 249 k-points) on 4 vCPUs, summing to 24 s.", "Our DFT code, HSE06 single point with band energies (2 atoms, 7×7×7 k-mesh, bands at 8 k-points): 24 s on 16 vCPUs (AMD EPYC).", "Our DFT code, r²SCAN DFPT Γ-point phonons, permittivity and Born charges with their ground state (2 atoms, 9×9×9 k-mesh, 18×18×18 k-mesh for the density and further k-points of its own for the field's response): 2.0 min on 4 vCPUs (AMD EPYC).", "pydefect, finite-size charge corrections, 13 runs: 2 s each on 4 vCPUs, summing to 26 s."]}}